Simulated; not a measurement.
{"material": "amorphous Hf₇₇Nb₂₃ oxide", "family": "optical oxide films and glasses", "design": {"base": "Hf", "second": "Nb", "second_percent": 23, "third": null, "third_percent": 0, "fourth": null, "fourth_percent": 0}, "nominal_atomic_percent": {"Hf": 24.72, "Nb": 7.38, "O": 67.9}, "method": "One cell of this glass, which learned potentials quenched from the melt and DFT then relaxed. One cell's values scatter about the glass's. Springs kept the hot anions from pairing. So fast a quench leaves more disorder than a real glass has, and the composition may really crystallise or unmix. VASP then calculated the cells in r²SCAN+rVV10 at one k-point, without spin. A cell counts as relaxed if no force is over 0.15 eV/Å. A learned potential proposes how the ions follow a strain or a field, and directions in which it slides are pinned. That can leave one cell's modulus a fifth too high. The moduli are Voigt's averages, an upper bound. Neighbours are counted within 1.32 times the cation's usual distance to its three nearest anions, and their means are over the cations. The mean bond length averages each kind of bond's median. The formation energy is from the elements' crystals and molecules, whose runs had their own cutoff and k-meshes, with no correction. The electrons' responses are plain r²SCAN's. The spectrum is of independent electrons on a finer mesh, with the empty bands raised by HSE06's shift. Tauc's line is fitted where α is 30,000 to 200,000 per cm, and no gap is given where it ends well below the cells' lowest transitions. The index is at 633 nm, from ε∞ in a finite field, with that spectrum's dispersion.", "check_against_measurements": {"summary": "Against measurements on dense films and bulk glasses of oxides and oxynitrides, this method's mean error, and its root-mean-square error in a change, were: density 1% low and 5% (45 cases); Young's modulus 18% low and 21% (29 cases); index 1% high and 3% (34 cases); dielectric constant κ 3% low and 37% (76 cases); Tauc gap 13% low and 23% (31 cases, and 1 with no value). Over amorphous materials of all sorts, they were 1% high and 2% for 50 bond lengths, and 1% high and 13% for 53 coordination numbers. No formation energy or thermal conductivity was compared.", "properties": {"density": {"bar": "met", "least_change_taken_as_resolved": "12%"}, "Young's modulus": {"bar": "missed, with an error in a change of 21% (23% among films), against a bar of 11% and 64% for predicting no change", "least_change_taken_as_resolved": "26%"}, "refractive index": {"bar": "missed, with an error in a change of 4.1% among films, against a bar of 3.5% and 19% for predicting no change", "least_change_taken_as_resolved": "7%"}, "dielectric constant κ": {"bar": "missed, with an error in a change of 37% (45% among films), against a bar of 15% and 90% for predicting no change", "least_change_taken_as_resolved": "57%"}, "Tauc gap": {"bar": "missed, with an error in a change of 23%, against a bar of 9% and 39% for predicting no change", "least_change_taken_as_resolved": "26%"}, "mean bond length": {"bar": "missed, with an error in a change of 2.7% among films, against a bar of 2% and 22% for predicting no change", "least_change_taken_as_resolved": "4%"}, "mean coordination number": {"bar": "missed, with an error in a change of 13% (15% among films), against a bar of 10% and 69% for predicting no change", "least_change_taken_as_resolved": "17%"}}}, "atoms_in_the_cell": {"Hf": 25, "Nb": 8, "O": 70}, "density_g_per_cm3": 8.084, "youngs_modulus_gpa": 139.638, "mean_coordination": 6.364, "mean_bond_length_angstrom": 2.081, "formation_energy_ev_per_atom": -3.482, "static_dielectric_constant": 19.004, "refractive_index": 2.129, "tauc_gap_ev": 4.565, "bulk_modulus_gpa": 118.402, "shear_modulus_gpa": 53.565, "electronic_dielectric_constant": 4.371, "hse06_gap_between_levels_at_gamma_ev": 4.43, "failures": [], "structure_from_the_learned_potential": {"cubic_cell_side_angstrom": 11.002, "positions_angstrom": {"Hf": [[5.073, 6.937, 6.099], [9.489, 3.087, 5.13], [4.536, 8.98, 0.825], [1.402, 5.183, 5.833], [6.256, 9.273, 8.112], [0.521, 4.737, 8.821], [0.062, 8.52, 2.319], [8.443, 6.106, 7.609], [0.431, 4.696, 2.668], [7.006, 0.848, 5.342], [6.48, 6.026, 2.805], [7.787, 8.708, 10.892], [8.292, 2.956, 8.431], [7.814, 9.536, 3.027], [6.041, 6.374, 9.364], [8.117, 2.438, 2.235], [9.104, 10.861, 7.984], [10.537, 10.485, 5.069], [0.679, 1.474, 2.666], [2.646, 9.534, 4.232], [2.903, 1.047, 10.934], [0.278, 8.205, 7.276], [2.916, 6.936, 9.257], [10.412, 2.171, 10.904], [3.412, 6.582, 3.067]], "Nb": [[1.352, 1.631, 7.86], [3.32, 2.469, 4.862], [4.835, 1.484, 7.931], [9.393, 6.691, 4.464], [3.432, 4.795, 0.479], [4.738, 0.684, 2.612], [8.48, 4.882, 0.196], [0.998, 9.747, 10.205]], "O": [[5.213, 5.902, 4.333], [0.149, 6.95, 5.722], [7.557, 4.892, 9.333], [10.06, 5.256, 0.934], [2.094, 5.507, 1.645], [6.514, 1.342, 2.094], [4.66, 5.158, 1.864], [10.486, 9.638, 9.021], [3.385, 3.028, 0.483], [1.964, 5.53, 3.992], [9.727, 1.216, 1.682], [9.817, 4.016, 9.657], [9.763, 9.431, 6.649], [4.829, 10.676, 8.307], [4.663, 0.334, 0.674], [1.885, 0.269, 8.992], [10.634, 6.627, 2.869], [3.306, 0.451, 4.437], [10.999, 0.669, 7.059], [2.568, 1.063, 1.958], [8.617, 1.728, 6.714], [3.243, 4.11, 5.763], [6.632, 9.49, 1.311], [2.032, 8.128, 2.817], [0.733, 3.621, 7.093], [6.069, 8.527, 6.254], [7.418, 6.606, 0.269], [7.653, 7.647, 8.766], [10.705, 1.464, 4.601], [9.795, 8.738, 3.972], [0.966, 2.694, 9.486], [10.631, 4.793, 4.811], [4.463, 5.281, 9.842], [1.856, 6.095, 7.592], [0.47, 8.427, 0.365], [4.567, 2.471, 3.469], [6.086, 10.718, 3.918], [7.741, 2.493, 4.331], [8.165, 5.353, 4.096], [3.468, 7.365, 0.109], [9.424, 1.437, 9.219], [7.255, 10.68, 7.019], [2.829, 9.888, 10.894], [9.854, 3.347, 3.076], [0.645, 3.058, 1.294], [3.674, 2.097, 9.192], [1.73, 8.481, 8.756], [1.252, 9.451, 5.792], [0.72, 10.361, 3.28], [7.399, 4.43, 1.774], [5.109, 7.541, 2.225], [5.284, 1.79, 6.038], [8.582, 10.856, 4.398], [1.728, 2.885, 3.847], [4.538, 7.436, 8.129], [10.337, 6.465, 8.335], [0.685, 0.467, 0.164], [7.63, 7.614, 3.408], [3.543, 7.812, 4.93], [2.861, 1.638, 6.739], [4.0, 9.848, 2.637], [1.889, 5.337, 10.083], [5.774, 8.445, 10.145], [6.329, 5.841, 7.35], [8.527, 7.203, 6.044], [8.42, 2.876, 0.209], [7.798, 10.093, 9.42], [6.437, 2.245, 8.557], [8.855, 4.223, 6.923], [9.134, 9.108, 1.427]]}}, "structure_relaxed_by_dft": {"cubic_cell_side_angstrom": 10.912, "positions_angstrom": {"Hf": [[4.978, 6.827, 6.068], [9.345, 3.135, 5.078], [4.53, 8.895, 0.829], [1.413, 5.134, 5.784], [6.136, 9.191, 8.041], [0.515, 4.699, 8.755], [0.06, 8.473, 2.297], [8.338, 6.074, 7.554], [0.464, 4.663, 2.635], [6.924, 0.85, 5.274], [6.455, 5.932, 2.813], [7.753, 8.664, 10.784], [8.195, 2.94, 8.388], [7.727, 9.445, 3.017], [5.964, 6.329, 9.347], [8.056, 2.385, 2.213], [8.966, 10.786, 7.908], [10.452, 10.451, 5.031], [0.684, 1.482, 2.661], [2.626, 9.46, 4.205], [2.882, 1.014, 10.816], [0.225, 8.173, 7.211], [2.864, 6.893, 9.18], [10.324, 2.143, 10.819], [3.408, 6.526, 3.009]], "Nb": [[1.341, 1.623, 7.794], [3.349, 2.481, 4.822], [4.76, 1.487, 7.845], [9.351, 6.626, 4.438], [3.446, 4.733, 0.438], [4.679, 0.679, 2.567], [8.425, 4.846, 0.198], [0.96, 9.649, 10.128]], "O": [[5.158, 5.809, 4.307], [0.182, 6.9, 5.667], [7.483, 4.85, 9.274], [10.015, 5.228, 0.915], [2.119, 5.44, 1.625], [6.47, 1.258, 2.059], [4.693, 5.117, 1.8], [10.326, 9.53, 8.967], [3.425, 2.957, 0.468], [1.972, 5.503, 3.957], [9.667, 1.187, 1.678], [9.728, 3.99, 9.6], [9.638, 9.392, 6.576], [4.704, 10.593, 8.233], [4.635, 0.296, 0.616], [1.845, 0.229, 8.92], [10.567, 6.583, 2.837], [3.3, 0.471, 4.397], [10.89, 0.674, 6.99], [2.583, 1.059, 1.933], [8.503, 1.723, 6.651], [3.28, 4.116, 5.752], [6.585, 9.419, 1.3], [2.024, 8.066, 2.779], [0.728, 3.577, 7.031], [6.016, 8.398, 6.189], [7.345, 6.563, 0.282], [7.585, 7.6, 8.722], [10.604, 1.512, 4.563], [9.729, 8.683, 3.956], [0.95, 2.668, 9.419], [10.572, 4.768, 4.748], [4.403, 5.162, 9.669], [1.886, 6.017, 7.548], [0.466, 8.277, 0.341], [4.567, 2.486, 3.407], [6.015, 10.582, 3.9], [7.624, 2.497, 4.271], [8.107, 5.233, 4.18], [3.536, 7.208, 0.126], [9.35, 1.434, 9.134], [7.125, 10.599, 6.94], [2.791, 9.739, 10.815], [9.767, 3.339, 3.019], [0.67, 3.031, 1.268], [3.547, 2.11, 9.057], [1.689, 8.425, 8.657], [1.235, 9.39, 5.766], [0.742, 10.302, 3.26], [7.371, 4.369, 1.783], [5.119, 7.496, 2.266], [5.23, 1.835, 5.969], [8.514, 10.812, 4.326], [1.736, 2.898, 3.823], [4.508, 7.426, 8.099], [10.253, 6.414, 8.273], [0.673, 0.441, 0.188], [7.656, 7.487, 3.342], [3.492, 7.739, 4.908], [2.837, 1.621, 6.657], [3.962, 9.76, 2.617], [1.857, 5.305, 10.035], [5.733, 8.403, 10.07], [6.257, 5.774, 7.32], [8.521, 7.191, 6.014], [8.33, 2.832, 0.191], [7.667, 10.058, 9.336], [6.35, 2.221, 8.526], [8.8, 4.204, 6.892], [9.077, 9.073, 1.415]]}}, "run_times": ["melt and quench on the learned potential PET-MAD-S 1.6 (with VASP's single points, to correct its pressure), 6 runs (96 to 103 atoms): 5,069 to 9,821 s each on 4 vCPUs (AMD EPYC).", "r²SCAN+rVV10 relaxation in VASP, 6 runs (96 to 103 atoms): 296 to 638 s each on 16 vCPUs (AMD EPYC, Intel Xeon).", "r²SCAN response to a field in VASP, 4 runs (96 to 103 atoms): 1,097 to 3,653 s each on 16 vCPUs (AMD EPYC, Intel Xeon).", "r²SCAN+rVV10 force constants in VASP, 4 runs (96 to 103 atoms): 542 to 704 s each on 16 vCPUs (AMD EPYC, Intel Xeon).", "r²SCAN+rVV10 elastic constants in VASP, 6 runs (96 to 103 atoms): 696 to 3,029 s each on 16 vCPUs (AMD EPYC, Intel Xeon).", "HSE06 levels in VASP, 4 runs (96 to 103 atoms): 191 to 381 s each on 16 vCPUs (AMD EPYC, Intel Xeon).", "r²SCAN optical spectrum in VASP, 4 runs (96 to 103 atoms): 609 to 1,246 s each on 16 vCPUs (AMD EPYC, Intel Xeon)."]}